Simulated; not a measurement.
{"formula": "K6BrCl5", "space_group": "C2/m", "property": "electric field gradients and quadrupole couplings", "method": {"name": "r²SCAN+rVV10", "program": "dft", "known_error": "In our tests on 74 crystals, 83 quadrupole couplings of various elements lay typically 10% from the measured ones, and within 25% four times in five, though small ones can be far off."}, "notes": ["The gradients are for atoms at rest. Vzz is the tensor's principal value of largest size. A coupling is the size of eQVzz/h, for the isotope's tabulated quadrupole moment Q (Stone, IAEA, INDC(NDS)-0833, 2021). A site's number counts its element's sites in the structure's order.", "The remaining notes are on the crystal's structure and ground state.", "The gap of a halide in r²SCAN+rVV10 is typically 25 to 35% too narrow, by our tests."], "structure": {"cell": {"a": 7.701, "b": 13.336, "c": 7.697, "beta": 109.48}, "sites": [["K", "4i", 0.2565, 0, 0.7455], ["K", "8j", 0.2446, 0.3293, 0.7461], ["Br", "2a", 0, 0, 0], ["Cl", "2d", 0, 0.5, 0.5], ["Cl", "4g", 0, 0.3333, 0], ["Cl", "4h", 0, 0.1648, 0.5]], "relaxed_in": "r²SCAN+rVV10", "starting_structure": "a calculated one from the Alexandria database"}, "values": {"sites": {"K1": {"Vzz_1e21_V_per_m2": -0.26, "asymmetry": 0.52, "isotope": "39K", "quadrupole_coupling_size_MHz": 0.373, "highest_NQR_line_MHz": 0.195}, "K2": {"Vzz_1e21_V_per_m2": -0.26, "asymmetry": 0.22, "isotope": "39K", "quadrupole_coupling_size_MHz": 0.374, "highest_NQR_line_MHz": 0.189}, "Br": {"Vzz_1e21_V_per_m2": -0.156, "asymmetry": 0.21, "isotope": "79Br", "quadrupole_coupling_size_MHz": 1.16, "highest_NQR_line_MHz": 0.585}, "Cl1": {"Vzz_1e21_V_per_m2": 0.49, "asymmetry": 0.31, "Vzz_axis": "along b", "isotope": "35Cl", "quadrupole_coupling_size_MHz": 0.963, "highest_NQR_line_MHz": 0.489}, "Cl2": {"Vzz_1e21_V_per_m2": 0.29, "asymmetry": 0.05, "Vzz_axis": "at 53° to its shortest bond (to K)", "isotope": "35Cl", "quadrupole_coupling_size_MHz": 0.579, "highest_NQR_line_MHz": 0.29}, "Cl3": {"Vzz_1e21_V_per_m2": 0.29, "asymmetry": 0.3, "Vzz_axis": "along a", "isotope": "35Cl", "quadrupole_coupling_size_MHz": 0.574, "highest_NQR_line_MHz": 0.291}}}, "ground_state": {"method": "r²SCAN+rVV10", "program": "dft", "energy_above_hull_meV_per_atom": 3, "magnetic_order": "none"}, "notes_on_the_results": {"notes": ["By Löwdin's projections, Cl1's p orbital along the axis of Vzz holds 1.93 electrons, and the two across it 1.94 each on average; Cl2's p orbital along the axis of Vzz holds 1.93 electrons, and the two across it 1.94 each on average; Cl3's p orbital along the axis of Vzz holds 1.94 electrons, and the two across it 1.94 each on average. These counts move charge from anions to cations, so they compare only between sites with like neighbours, and to about 0.03 electron. In our tests an imbalance of under 0.2 electron followed the gradient poorly."]}, "run_times": {"this_property": ["r²SCAN+rVV10 single point with electric field gradients (12 atoms, 5×5×5 k-mesh): 6 s on 16 vCPUs (AMD EPYC).", "r²SCAN+rVV10 single point (12 atoms, 5×5×5 k-mesh): 7 s on 16 vCPUs (AMD EPYC).", "Together these used 3.5 vCPU-minutes."]}}